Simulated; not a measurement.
{"formula": "Mn3Co2", "space_group": "R-3m", "property": "electric field gradients and quadrupole couplings", "method": {"name": "r²SCAN", "program": "dft", "known_error": "In our tests on 74 crystals, none a known magnet or with a U, 83 quadrupole couplings lay typically 10% from the measured ones, but small ones can be far off, and in four salts with nearly degenerate d orbitals Fe's Mössbauer splittings were mostly 1.6 to 3 times too large."}, "notes": ["The gradients are for atoms at rest. Vzz is the tensor's principal value of largest size. A coupling is the size of eQVzz/h, for the isotope's tabulated quadrupole moment Q (Stone, IAEA, INDC(NDS)-0833, 2021). A site's number counts its element's sites in the structure's order.", "The gradients are those of the magnetic state, whose order, uneven filling of the orbitals or slight distortion can give a site a gradient or an asymmetry that the structure's symmetry forbids. Where it makes a site's atoms differ, the largest is given. An NQR line leaves out the hyperfine field of that order, which would split it.", "The remaining notes are on the crystal's structure and ground state.", "r²SCAN puts the magnetic metals Cr, Fe and Co too low in energy beside many of their compounds, so one that has been made can seem unstable, most of all where that element is among its competing phases.", "r²SCAN can give a metal moments that are too large, or that the real one lacks, and can choose the wrong order.", "r²SCAN's large moments on Mn made several metals' volumes over 5% too large in our tests."], "caution": "Some of these results are doubtful; see the notes after them.", "structure": {"cell": {"a": 4.126, "c": 12.547}, "sites": [["Mn", "3a", 0, 0, 0], ["Mn", "6c", 0, 0, 0.2037], ["Co", "6c", 0, 0, 0.4003]], "relaxed_in": "r²SCAN", "starting_structure": "a calculated one from the Alexandria database"}, "values": {"sites": {"Mn1": {"Vzz_1e21_V_per_m2": 2.75, "asymmetry": 0.0, "isotope": "55Mn", "quadrupole_coupling_size_MHz": 22.0, "highest_NQR_line_MHz": 6.59}, "Mn2": {"Vzz_1e21_V_per_m2": 0.48, "asymmetry": 0.0, "isotope": "55Mn", "quadrupole_coupling_size_MHz": 3.85, "highest_NQR_line_MHz": 1.15}, "Co": {"Vzz_1e21_V_per_m2": 0.58, "asymmetry": 0.01, "Vzz_axis": "along c (along its bonds to Co and Mn)", "isotope": "59Co", "quadrupole_coupling_size_MHz": 5.91, "highest_NQR_line_MHz": 1.27}}}, "ground_state": {"method": "r²SCAN", "program": "dft", "energy_above_hull_meV_per_atom": 85, "magnetic_order": "antiferromagnetic"}, "notes_on_the_results": {"notes": ["By Löwdin's projections, Co's d orbitals hold 7.84 electrons, and dxy + dx²−y² − (dxz + dyz)/2 − dz² is +0.03, with z along the axis of Vzz. These counts move charge from anions to cations, so they compare only between sites with like neighbours, and to about 0.03 electron. A positive imbalance makes Vzz more positive, but uneven p orbitals, which aren't counted, often outweigh it.", "At Mn1 and Mn2, a coarser mesh of k-points may change the gradient by up to a quarter, or by 0.04 × 10²¹ V/m² where it is small.", "The remaining notes are on the crystal's structure and ground state.", "The crystal's relaxation began in space group C2/c with 10 atoms in the primitive cell, and ended within 0.03 Å of the higher symmetry of space group R-3m.", "Against the structure on which the magnetic orders were first compared, the lowest one's relaxation strains the crystal by up to 2.5% and shifts atoms by up to 0.15 Å."]}, "run_times": {"this_property": ["r²SCAN single point with electric field gradients, 2 runs (20 atoms, spin-polarised): 69 s (360 k-points) and 1.9 min (770 k-points) on 16 vCPUs (AMD EPYC).", "r²SCAN single point (20 atoms, 360 k-points, spin-polarised): 69 s on 16 vCPUs (AMD EPYC).", "Together these used 67 vCPU-minutes."]}}